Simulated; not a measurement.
{"formula": "Ba8ZnN2", "space_group": "C2/m", "property": "relaxed structure and formation energy", "method": {"name": "r²SCAN+rVV10", "program": "dft", "known_error": "On crystals of molecules or chains in our tests, it missed measured formation enthalpies by 0.07 eV per atom and volumes by 3% on average. Its competing phases and elements may have used any of our builds. Put on one zero, their energies agreed within 0.13 meV per atom in nine of ten, but about one magnetic run in fifty ended in another state."}, "notes": ["A learned potential took the relaxation's first steps, and DFT finished it. No distortion of lower symmetry was looked for, except any that an order of spins or orbitals brings, so the crystal may be unstable against one.", "The hull is built from a list of measured and predicted phases of these elements, in the same method. Most of those were relaxed by a learned potential and then loosely by DFT, which in a few left the potential's cell as it was.", "The states at the Fermi level are averaged over about 0.1 eV.", "A label such as Ba1 counts that element's sites, in the structure's order.", "The formation energy is relative to bcc Ba, hcp Zn and N₂ molecules.", "Our list of phases has no other structure of this formula, so none was compared.", "r²SCAN+rVV10 can give a metal moments that are too large, or that the real one lacks, and can choose the wrong order."], "caution": "Some of these results are doubtful; see the notes after them.", "values": {"formation_energy_eV_per_atom": -0.316, "energy_above_hull_meV_per_atom": 73, "cohesive_energy_eV_per_atom": 2.96, "band_gap_eV": 0.0, "states_at_fermi_level_per_eV_per_atom": 0.34, "unenhanced_sommerfeld_coefficient_mJ_per_K2_per_mol_of_atoms": 0.81, "density_g_per_cm3": 3.44, "volume_Å3_per_atom": 52.38, "magnetic_order": "antiferromagnetic", "kind_of_order_is_decided_in_this_method": true, "net_moment_μB_per_formula_unit": 0.0, "dimensions_of_bonding": 1, "is_polar": false, "nearest_neighbours_Å": {"Ba–N": 2.45, "Ba–Zn": 3.34}, "neighbours": {"Ba1": "1 N at 2.49 Å and 1 Zn at 3.38 Å (N–Ba–Zn 131°)", "Ba2": "1 N at 2.45 Å", "Ba3": "1 N at 2.50 Å and 1 Zn at 3.34 Å (N–Ba–Zn 88°)", "Zn": "6 Ba (4 at 3.34 and 2 at 3.38 Å) [octahedron, angles 75 to 105°]", "N": "4 Ba (1 at 2.45, 1 at 2.49 and 2 at 2.50 Å) [NBa₄ tetrahedron]"}, "lowest_mixture_of_other_formulas": [{"formula": "Ba3N", "space_group": "P6_3/mcm", "share_of_atoms": 0.727, "formation_energy_eV_per_atom": -0.48, "structure_is_from": "the Materials Project"}, {"formula": "Ba2Zn", "space_group": "I4/mmm", "share_of_atoms": 0.273, "formation_energy_eV_per_atom": -0.144, "structure_is_from": "the Materials Project"}], "energy_above_that_mixture_meV_per_atom": 73}, "structure": {"cell": {"a": 14.442, "b": 10.966, "c": 7.287, "beta": 93.08}, "sites": [["Ba", "4i", 0.1897, 0, 0.2915], ["Ba", "4i", 0.3674, 0, 0.746], ["Ba", "8j", 0.1216, 0.185, 0.7398], ["Zn", "2a", 0, 0, 0], ["N", "4i", 0.2047, 0, 0.6337]], "relaxed_in": "r²SCAN+rVV10", "before_relaxation": {"source": "a calculated one from the Alexandria database", "space_group": "C2/m", "cell": {"a": 16.407, "b": 9.699, "c": 7.591, "beta": 93.69}, "sites": [["Ba", "4i", 0.1657, 0, 0.3052], ["Ba", "4i", 0.318, 0, 0.7577], ["Ba", "8j", 0.1026, 0.2156, 0.7427], ["Zn", "2a", 0, 0, 0], ["N", "4i", 0.1728, 0, 0.6424]]}}, "notes_on_the_results": {"notes": ["The crystal's relaxation moved far from the starting structure.", "The strongest bonds, judged by their lengths, form chains, and the shortest contact between those is Ba–Ba at 4.41 Å.", "The Ba–Ba contact of 4.41 Å isn't counted as a bond, but is at most 5% longer than the bonds in Ba metal, so the crystal's bonding may well be three-dimensional after all."]}, "run_times": {"relaxation_and_ground_state": ["The learned potential PET-MAD, first guess at the structure, which DFT may not use (11 atoms): 17 s on 4 vCPUs (Intel Xeon).", "r²SCAN+rVV10 single point (11 atoms, 24 k-points, spin-polarised): 48 s on 4 vCPUs (AMD EPYC).", "r²SCAN+rVV10 single point, 8 runs (light settings): from 6 s (11 atoms, 72 k-points) to 96 s (22 atoms, 32 k-points, spin-polarised) on 16 vCPUs, summing to 5.7 min.", "r²SCAN+rVV10 relaxation, 5 runs (spin-polarised): from 49 s (11 atoms, 72 k-points, 2 steps) to 2.7 min (22 atoms, 96 k-points, 4 steps) on 16 vCPUs, summing to 8.9 min.", "r²SCAN+rVV10 single point with band energies (22 atoms, 96 k-points, bands at 75 k-points, spin-polarised): 3.4 min on 16 vCPUs (Intel Xeon).", "Together these used 4.8 vCPU-hours."]}}